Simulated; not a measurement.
{"formula": "HgTe", "space_group": "F-43m", "property": "a calculation that gave no result", "of": {"calculation": "the Boltzmann equation for a metal", "settings": {"spin-orbit": true, "functional": "PBEsol"}}, "method": {"name": "An attempt at harmonic phonons and their coupling to the electrons by linear response in PBEsol, with spin–orbit coupling, and then at the Boltzmann equation", "program": "dft"}, "caution": "The crystal's structure or ground state is in some doubt; see the notes after the results.", "structure": {"cell": {"a": 6.526}, "sites": [["Hg", "4a", 0, 0, 0], ["Te", "4c", 0.25, 0.25, 0.25]], "relaxed_in": "r²SCAN+rVV10", "starting_structure": "a measured one from the Crystallography Open Database"}, "ground_state": {"method": "r²SCAN+rVV10", "program": "dft", "energy_above_hull_meV_per_atom": 0, "magnetic_order": "none"}, "notes_on_the_results": {"notes": ["No value is given. The calculation couldn't be completed. The run wasn't on the structure given, but on the one to which it relaxes again in PBEsol without dispersion forces or spin–orbit coupling.", "The remaining notes are on the crystal's structure and ground state.", "The ground state's bands, in r²SCAN+rVV10, touch or overlap only slightly, and that functional can close a real gap."]}, "run_times": {"this_calculation": ["PBEsol single point (2 atoms, 5×5×5 k-mesh): 1 s on 4 vCPUs (AMD EPYC).", "PBEsol relaxation, 2 runs (2 atoms): 8 s (11×11×11 k-mesh, 4 steps) and 23 s (15×15×15 k-mesh, 3 steps) on 4 vCPUs.", "PBEsol+SOC DFPT electron–phonon coupling with its ground state, Boltzmann resistivity and Eliashberg equations, stopped by an error, 2 runs (2 atoms): 2.2 min (9×9×9 k-mesh, 3×3×3 q-mesh) and 5.6 min (12×12×12 k-mesh, 4×4×4 q-mesh) on 60 vCPUs (AMD EPYC).", "Together these used 7.8 vCPU-hours."]}}